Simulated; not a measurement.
{"formula": "Y3AsTe2", "space_group": "C2/m", "property": "band gap", "method": {"name": "HSE06, without phonons or spin–orbit coupling, but for the values that name the coupling", "program": "dft", "known_error": "In our tests HSE06 closed several narrow gaps, of up to 0.3 eV, and an optical one of 0.75 eV. A zero can also be false where the real crystal has a lower symmetry."}, "notes": ["The calculation keeps the crystal's symmetry, so it could miss a gap that needs orbitals or charges to order, or atoms to pair."], "structure": {"cell": {"a": 7.354, "b": 12.71, "c": 7.468, "beta": 109.11}, "sites": [["Y", "4i", 0.281, 0, 0.7805], ["Y", "8j", 0.2475, 0.3236, 0.7754], ["As", "4g", 0, 0.3319, 0], ["Te", "2a", 0, 0, 0], ["Te", "2d", 0, 0.5, 0.5], ["Te", "4h", 0, 0.16, 0.5]], "relaxed_in": "r²SCAN+rVV10", "starting_structure": "a calculated one from the Alexandria database"}, "values": {"band_gap_eV": 0.0, "band_gap_with_spin_orbit_eV": 0.0}, "ground_state": {"method": "r²SCAN+rVV10", "program": "dft", "energy_above_hull_meV_per_atom": 12, "band_gap_eV": 0.0, "band_gap_with_spin_orbit_eV": 0.0, "magnetic_order": "none"}, "notes_on_the_results": {"notes": ["When HSE06 is made self-consistent with spin–orbit coupling, there is still no gap."]}, "run_times": {"this_property": ["HSE06 single point with band energies (12 atoms, 60 k-points, bands at 12 k-points): 71 s on 16 vCPUs (Intel Xeon).", "r²SCAN+SOC single point with band energies (12 atoms, 84 k-points, with a search for the band edges over many further k-points): 79 s on 16 vCPUs (Intel Xeon).", "HSE06+SOC single point with band energies (12 atoms, 60 k-points, bands at 3 k-points): 5.8 min on 32 vCPUs (Intel Xeon).", "r²SCAN single point (12 atoms, 3×3×3 k-mesh): 16 s on 4 vCPUs (Intel Xeon).", "r²SCAN single point (12 atoms, 256 k-points): 19 s on 16 vCPUs (Intel Xeon).", "r²SCAN single point with band energies (12 atoms, 135 k-points, bands at 209 k-points): 22 s on 16 vCPUs (Intel Xeon).", "Together these used 4.0 vCPU-hours."]}}